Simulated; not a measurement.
{"material": "Pb(001) on B-ended ReB₂(0001) (rhenium diboride structure)", "family": "metal films on borides", "design": {"metal": "Pb(001)", "substrate": "ReB2(0001):B"}, "interface": "Pb(001) on B-ended ReB₂(0001) (rhenium diboride structure)", "metal_structure": "fcc", "model": "A clean film on a clean face, at 0 K. It is strained to a common cell with at least six of its atoms to a layer, and never to a smaller one or a multiple of that, even where the two lattices match, so it usually meets the face at many different sites. The work of adhesion is the work to part them, or twice the metal's surface energy if that is less. The contact angle follows from it by the Young–Dupré equation.", "method": "r²SCAN+rVV10 with PAW at 450 eV, in the DFT code. The learned potential PET-MAD searched for the face's reconstruction and the film's placing, and DFT relaxed the lowest that it found, with the ceramic's lower half held and the film's outer layers rigid. There is no dipole correction. Each material's crystal and surface energy, and an insulator's band edges, were calculated once beforehand, and aren't among this design's timed runs.", "check_against_measurements": {"summary": "The work of adhesion was compared with published wetting, mostly read at second hand (Samsonov 1973, Passerone 2006 and 2007, and others). Nearly all is of liquid drops, whose works were divided by 0.78, the median ratio of the liquids' measured tensions to the calculated surface energies. On 18 pairs, changes were 1.21 J/m² off, against 1.36 for predicting none. All 18 were calculated to wet fully, though 13 were measured at over 90°, perhaps on oxidised faces. Each value is then twice the metal's surface energy, whatever the substrate. With one disputed pair, Cu on TiB₂, the method is no better than predicting no change. The height is unchecked. Those pairs are all on TiB₂, ZrB₂ and HfB₂, so the other borides are unchecked, as are films of Sb, Bi and compounds.", "properties": {"work of adhesion": {"bar": "missed, with an error in a change of 1.21 J/m² where at most 0.45 was allowed, and 55% of signs right where 80% were needed", "least_change_taken_as_resolved": "1.3 J/m²"}}}, "warnings": ["This face's ending names its highest atoms, or an ionic crystal's highest cation, which needn't make up its whole outer plane."], "work_of_adhesion_J_per_m2": 0.9, "work_to_part_J_per_m2": 0.9, "work_to_part_before_sides_relax_J_per_m2": 0.98, "work_to_part_by_PET_MAD_J_per_m2": 0.57, "given_back_as_sides_relax_J_per_m2": {"film": 0.07, "ceramic": 0.0}, "contact_angle_degrees": 21, "metal_surface_energy_J_per_m2": 0.47, "ceramic_surface_energy_mean_of_both_faces_J_per_m2": 4.27, "first_layer_above_highest_ceramic_atom_angstrom": 2.57, "first_layer_to_nearest_ceramic_atom": {"Pb–Re": {"least_angstrom": 4.31, "mean_angstrom": 4.4, "film_atoms": 7, "film_atoms_near_the_least": 7, "near_means_within_angstrom": 0.35}, "Pb–B": {"least_angstrom": 2.65, "mean_angstrom": 2.71, "film_atoms": 7, "film_atoms_near_the_least": 7, "near_means_within_angstrom": 0.35}}, "in_the_top_angstrom_of_a_cell_of_the_bare_face": "2 B", "area_angstrom2": 87.2, "film_principal_strains": [0.0507, -0.0335], "angle_as_laid_between_film_shortest_in_plane_bond_and_face_shortest_repeat_degrees": 12.2, "k_mesh": [4, 2, 1], "crystals": ["ReB₂ is indexed in P63/mmc, with a = 2.897 Å, c = 7.457 Å, as DFT relaxed it. It started from the Crystallography Open Database's entry 2310090, which PET-MAD relaxed first."], "structure_relaxed_by_PET_MAD": {"cell_angstrom": [[-5.794, 5.018, 0.0], [-5.794, -10.036, 0.0], [0.0, 0.0, 33.999]], "elements": ["Re", "Re", "Re", "Re", "Re", "Re", "Re", "Re", "Re", "Re", "Re", "Re", "B", "B", "B", "B", "B", "B", "B", "B", "B", "B", "B", "B", "B", "B", "B", "B", "B", "B", "B", "B", "B", "B", "B", "B", "Re", "Re", "Re", "Re", "Re", "Re", "Re", "Re", "Re", "Re", "Re", "Re", "B", "B", "B", "B", "B", "B", "B", "B", "B", "B", "B", "B", "B", "B", "B", "B", "B", "B", "B", "B", "B", "B", "B", "B", "Re", "Re", "Re", "Re", "Re", "Re", "Re", "Re", "Re", "Re", "Re", "Re", "B", "B", "B", "B", "B", "B", "B", "B", "B", "B", "B", "B", "B", "B", "B", "B", "B", "B", "B", "B", "B", "B", "B", "B", "Re", "Re", "Re", "Re", "Re", "Re", "Re", "Re", "Re", "Re", "Re", "Re", "B", "B", "B", "B", "B", "B", "B", "B", "B", "B", "B", "B", "B", "B", "B", "B", "B", "B", "B", "B", "B", "B", "B", "B", "Pb", "Pb", "Pb", "Pb", "Pb", "Pb", "Pb", "Pb", "Pb", "Pb", "Pb", "Pb", "Pb", "Pb", "Pb", "Pb", "Pb", "Pb", "Pb", "Pb", "Pb", "Pb", "Pb", "Pb", "Pb", "Pb", "Pb", "Pb"], "positions_angstrom": [[-5.795, -6.691, 5.5], [-8.692, -6.691, 5.5], [-4.346, -4.182, 5.5], [-7.243, -4.182, 5.5], [-10.14, -4.182, 5.5], [-2.897, -1.673, 5.5], [-5.795, -1.673, 5.5], [-8.692, -1.673, 5.5], [-1.449, 0.836, 5.5], [-4.346, 0.836, 5.5], [-7.243, 0.836, 5.5], [-5.795, 3.346, 5.5], [-7.243, -5.854, 6.897], [-10.14, -5.854, 6.897], [-5.794, -3.345, 6.897], [-8.692, -3.345, 6.897], [-5.794, -8.364, 6.897], [-4.346, -0.836, 6.897], [-7.243, -0.836, 6.897], [-4.346, -5.854, 6.897], [-2.897, 1.673, 6.897], [-5.794, 1.673, 6.897], [-2.897, -3.345, 6.897], [-1.449, -0.836, 6.897], [-5.795, -6.691, 7.626], [-8.692, -6.691, 7.626], [-4.346, -4.182, 7.626], [-7.243, -4.182, 7.626], [-10.14, -4.182, 7.626], [-2.897, -1.673, 7.626], [-5.795, -1.673, 7.626], [-8.692, -1.673, 7.626], [-1.449, 0.836, 7.626], [-4.346, 0.836, 7.626], [-7.243, 0.836, 7.626], [-5.795, 3.346, 7.626], [-7.243, -5.854, 9.138], [-10.14, -5.854, 9.138], [-5.794, -3.345, 9.138], [-8.692, -3.345, 9.138], [-5.794, -8.364, 9.138], [-4.346, -0.836, 9.138], [-7.243, -0.836, 9.138], [-4.346, -5.854, 9.138], [-2.897, 1.673, 9.138], [-5.794, 1.673, 9.138], [-2.897, -3.345, 9.138], [-1.449, -0.836, 9.138], [-5.794, -6.691, 10.646], [-8.692, -6.691, 10.646], [-4.346, -4.182, 10.646], [-7.243, -4.182, 10.646], [-10.14, -4.182, 10.646], [-2.897, -1.673, 10.646], [-5.794, -1.673, 10.646], [-8.692, -1.673, 10.646], [-1.449, 0.836, 10.646], [-4.346, 0.836, 10.646], [-7.243, 0.836, 10.646], [-5.794, 3.346, 10.646], [-7.243, -5.854, 11.371], [-10.14, -5.854, 11.371], [-5.794, -3.345, 11.371], [-8.692, -3.345, 11.371], [-5.794, -8.364, 11.371], [-4.346, -0.836, 11.371], [-7.243, -0.836, 11.371], [-4.346, -5.854, 11.371], [-2.897, 1.673, 11.371], [-5.794, 1.673, 11.371], [-2.897, -3.345, 11.371], [-1.449, -0.836, 11.371], [-5.794, -6.692, 12.89], [-8.691, -6.692, 12.889], [-4.345, -4.182, 12.889], [-7.242, -4.182, 12.889], [-10.139, -4.183, 12.89], [-2.896, -1.674, 12.89], [-5.794, -1.674, 12.89], [-8.691, -1.674, 12.89], [-1.448, 0.836, 12.89], [-4.345, 0.836, 12.89], [-7.242, 0.836, 12.89], [-5.794, 3.345, 12.89], [-7.244, -5.856, 14.387], [-10.141, -5.856, 14.389], [-5.795, -3.347, 14.389], [-8.692, -3.348, 14.39], [-5.795, -8.366, 14.389], [-4.346, -0.839, 14.39], [-7.244, -0.838, 14.388], [-4.347, -5.856, 14.388], [-2.898, 1.671, 14.388], [-5.796, 1.671, 14.387], [-2.898, -3.347, 14.388], [-1.449, -0.838, 14.39], [-5.796, -6.693, 15.095], [-8.693, -6.693, 15.094], [-4.346, -4.184, 15.094], [-7.243, -4.185, 15.094], [-10.14, -4.185, 15.093], [-2.897, -1.676, 15.094], [-5.794, -1.674, 15.093], [-8.692, -1.675, 15.095], [-1.449, 0.835, 15.094], [-4.348, 0.834, 15.095], [-7.245, 0.834, 15.094], [-5.794, 3.343, 15.094], [-7.248, -5.859, 16.599], [-10.139, -5.858, 16.603], [-5.791, -3.348, 16.602], [-8.688, -3.348, 16.604], [-5.793, -8.364, 16.603], [-4.343, -0.837, 16.604], [-7.243, -0.838, 16.601], [-4.351, -5.857, 16.599], [-2.9, 1.672, 16.6], [-5.801, 1.668, 16.599], [-2.899, -3.35, 16.602], [-1.445, -0.839, 16.605], [-7.242, -7.535, 18.314], [-4.347, 2.503, 18.322], [-5.797, -5.02, 18.326], [-8.693, -5.018, 18.335], [-11.586, -5.018, 18.318], [-4.344, -2.51, 18.334], [-7.238, -2.508, 18.3], [-10.137, -2.514, 18.312], [-2.893, -0.0, 18.304], [-5.792, -0.008, 18.316], [-8.691, -0.01, 18.321], [-7.247, 2.508, 18.332], [-8.691, -6.694, 18.256], [-5.794, 3.339, 18.246], [-7.242, -4.187, 18.256], [-10.137, -4.186, 18.275], [-1.444, 0.834, 18.272], [-5.788, -1.676, 18.277], [-8.69, -1.677, 18.265], [-5.794, -6.692, 18.249], [-4.346, 0.834, 18.253], [-7.242, 0.834, 18.257], [-4.344, -4.187, 18.248], [-2.896, -1.677, 18.268], [-10.618, 1.16, 20.876], [-7.353, 0.47, 20.91], [-9.81, 4.786, 20.8], [-11.488, -2.377, 20.85], [-8.135, -3.139, 20.776], [-12.262, -6.02, 20.816], [-14.788, -1.711, 20.918], [-11.942, 3.292, 23.382], [-8.622, 2.604, 23.395], [-5.312, 1.871, 23.388], [-12.76, -0.268, 23.391], [-9.456, -1.011, 23.384], [-13.595, -3.888, 23.381], [-10.279, -4.576, 23.388], [-10.659, 1.17, 26.022], [-7.348, 0.454, 26.022], [-9.831, 4.755, 26.022], [-11.487, -2.414, 26.022], [-8.176, -3.131, 26.022], [-12.315, -5.998, 26.022], [-14.798, -1.697, 26.022], [-11.901, 3.321, 28.498], [-8.59, 2.604, 28.498], [-5.279, 1.887, 28.498], [-12.729, -0.263, 28.498], [-9.418, -0.98, 28.498], [-13.556, -3.848, 28.498], [-10.245, -4.565, 28.498]]}, "structure_relaxed_by_DFT": {"cell_angstrom": [[-5.794, 5.018, 0.0], [-5.794, -10.036, 0.0], [0.0, 0.0, 33.999]], "elements": ["Re", "Re", "Re", "Re", "Re", "Re", "Re", "Re", "Re", "Re", "Re", "Re", "B", "B", "B", "B", "B", "B", "B", "B", "B", "B", "B", "B", "B", "B", "B", "B", "B", "B", "B", "B", "B", "B", "B", "B", "Re", "Re", "Re", "Re", "Re", "Re", "Re", "Re", "Re", "Re", "Re", "Re", "B", "B", "B", "B", "B", "B", "B", "B", "B", "B", "B", "B", "B", "B", "B", "B", "B", "B", "B", "B", "B", "B", "B", "B", "Re", "Re", "Re", "Re", "Re", "Re", "Re", "Re", "Re", "Re", "Re", "Re", "B", "B", "B", "B", "B", "B", "B", "B", "B", "B", "B", "B", "B", "B", "B", "B", "B", "B", "B", "B", "B", "B", "B", "B", "Re", "Re", "Re", "Re", "Re", "Re", "Re", "Re", "Re", "Re", "Re", "Re", "B", "B", "B", "B", "B", "B", "B", "B", "B", "B", "B", "B", "B", "B", "B", "B", "B", "B", "B", "B", "B", "B", "B", "B", "Pb", "Pb", "Pb", "Pb", "Pb", "Pb", "Pb", "Pb", "Pb", "Pb", "Pb", "Pb", "Pb", "Pb", "Pb", "Pb", "Pb", "Pb", "Pb", "Pb", "Pb", "Pb", "Pb", "Pb", "Pb", "Pb", "Pb", "Pb"], "positions_angstrom": [[-5.795, -6.691, 5.5], [-8.692, -6.691, 5.5], [-4.346, -4.182, 5.5], [-7.243, -4.182, 5.5], [-10.14, -4.182, 5.5], [-2.897, -1.673, 5.5], [-5.795, -1.673, 5.5], [-8.692, -1.673, 5.5], [-1.449, 0.836, 5.5], [-4.346, 0.836, 5.5], [-7.243, 0.836, 5.5], [-5.795, 3.346, 5.5], [-7.243, -5.854, 6.897], [-10.14, -5.854, 6.897], [-5.794, -3.345, 6.897], [-8.692, -3.345, 6.897], [-5.794, -8.364, 6.897], [-4.346, -0.836, 6.897], [-7.243, -0.836, 6.897], [-4.346, -5.854, 6.897], [-2.897, 1.673, 6.897], [-5.794, 1.673, 6.897], [-2.897, -3.345, 6.897], [-1.449, -0.836, 6.897], [-5.795, -6.691, 7.626], [-8.692, -6.691, 7.626], [-4.346, -4.182, 7.626], [-7.243, -4.182, 7.626], [-10.14, -4.182, 7.626], [-2.897, -1.673, 7.626], [-5.795, -1.673, 7.626], [-8.692, -1.673, 7.626], [-1.449, 0.836, 7.626], [-4.346, 0.836, 7.626], [-7.243, 0.836, 7.626], [-5.795, 3.346, 7.626], [-7.243, -5.854, 9.138], [-10.14, -5.854, 9.138], [-5.794, -3.345, 9.138], [-8.692, -3.345, 9.138], [-5.794, -8.364, 9.138], [-4.346, -0.836, 9.138], [-7.243, -0.836, 9.138], [-4.346, -5.854, 9.138], [-2.897, 1.673, 9.138], [-5.794, 1.673, 9.138], [-2.897, -3.345, 9.138], [-1.449, -0.836, 9.138], [-5.794, -6.691, 10.646], [-8.692, -6.691, 10.646], [-4.346, -4.182, 10.646], [-7.243, -4.182, 10.646], [-10.14, -4.182, 10.646], [-2.897, -1.673, 10.646], [-5.794, -1.673, 10.646], [-8.692, -1.673, 10.646], [-1.449, 0.836, 10.646], [-4.346, 0.836, 10.646], [-7.243, 0.836, 10.646], [-5.794, 3.346, 10.646], [-7.243, -5.854, 11.371], [-10.14, -5.854, 11.371], [-5.794, -3.345, 11.371], [-8.692, -3.345, 11.371], [-5.794, -8.364, 11.371], [-4.346, -0.836, 11.371], [-7.243, -0.836, 11.371], [-4.346, -5.854, 11.371], [-2.897, 1.673, 11.371], [-5.794, 1.673, 11.371], [-2.897, -3.345, 11.371], [-1.449, -0.836, 11.371], [-5.796, -6.691, 12.869], [-8.694, -6.692, 12.87], [-4.348, -4.182, 12.87], [-7.244, -4.182, 12.868], [-10.142, -4.183, 12.868], [-2.899, -1.674, 12.868], [-5.796, -1.674, 12.869], [-8.693, -1.673, 12.869], [-1.45, 0.835, 12.869], [-4.347, 0.836, 12.869], [-7.246, 0.836, 12.869], [-5.796, 3.345, 12.869], [-7.248, -5.856, 14.378], [-10.145, -5.856, 14.38], [-5.798, -3.347, 14.38], [-8.696, -3.348, 14.377], [-5.798, -8.366, 14.377], [-4.349, -0.839, 14.376], [-7.246, -0.839, 14.378], [-4.35, -5.856, 14.376], [-2.9, 1.671, 14.377], [-5.798, 1.672, 14.376], [-2.902, -3.346, 14.379], [-1.452, -0.838, 14.378], [-5.799, -6.693, 15.067], [-8.696, -6.692, 15.069], [-4.349, -4.183, 15.069], [-7.246, -4.183, 15.068], [-10.143, -4.183, 15.068], [-2.9, -1.674, 15.068], [-5.796, -1.674, 15.069], [-8.696, -1.674, 15.068], [-1.452, 0.835, 15.068], [-4.35, 0.835, 15.067], [-7.248, 0.835, 15.067], [-5.798, 3.344, 15.069], [-7.25, -5.858, 16.581], [-10.145, -5.858, 16.591], [-5.799, -3.35, 16.591], [-8.696, -3.349, 16.582], [-5.798, -8.365, 16.583], [-4.348, -0.838, 16.582], [-7.248, -0.838, 16.586], [-4.356, -5.857, 16.579], [-2.906, 1.671, 16.583], [-5.804, 1.67, 16.577], [-2.902, -3.349, 16.586], [-1.453, -0.84, 16.587], [-7.25, -7.534, 18.241], [-4.358, 2.503, 18.23], [-5.806, -5.022, 18.246], [-8.7, -5.016, 18.269], [-11.593, -5.016, 18.261], [-4.351, -2.506, 18.27], [-7.245, -2.509, 18.24], [-10.143, -2.513, 18.258], [-2.899, -0.002, 18.253], [-5.798, -0.006, 18.252], [-8.702, -0.008, 18.23], [-7.253, 2.508, 18.261], [-8.697, -6.693, 18.206], [-5.803, 3.339, 18.205], [-7.251, -4.189, 18.202], [-10.143, -4.184, 18.207], [-1.454, 0.835, 18.193], [-5.796, -1.673, 18.201], [-8.7, -1.675, 18.189], [-5.802, -6.694, 18.203], [-4.355, 0.834, 18.194], [-7.249, 0.835, 18.206], [-4.352, -4.187, 18.202], [-2.903, -1.677, 18.207], [-10.54, 1.201, 20.843], [-7.296, 0.467, 20.855], [-9.665, 4.886, 20.832], [-11.396, -2.347, 20.859], [-7.969, -2.943, 20.811], [-12.108, -5.849, 20.84], [-14.735, -1.711, 20.848], [-11.891, 3.354, 23.392], [-8.588, 2.67, 23.313], [-5.328, 1.847, 23.278], [-12.757, -0.247, 23.277], [-9.46, -1.022, 23.326], [-13.574, -3.862, 23.374], [-10.227, -4.49, 23.367], [-10.633, 1.184, 25.838], [-7.322, 0.467, 25.838], [-9.805, 4.769, 25.838], [-11.461, -2.4, 25.838], [-8.15, -3.117, 25.838], [-12.288, -5.985, 25.838], [-14.772, -1.683, 25.838], [-11.875, 3.335, 28.315], [-8.564, 2.618, 28.315], [-5.252, 1.901, 28.315], [-12.702, -0.25, 28.315], [-9.391, -0.966, 28.315], [-13.53, -3.834, 28.315], [-10.219, -4.551, 28.315]]}, "run_times": ["search of a film's placings with PET-MAD (172 atoms): 54 s on 16 vCPUs (Intel Xeon).", "r²SCAN+rVV10 relaxation of a slab, 5 runs (28 to 172 atoms): 42 to 522 s each on 16 vCPUs (AMD EPYC, Intel Xeon)."]}